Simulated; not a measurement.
{"formula": "KCe2Br6", "space_group": "C2/m", "property": "refractive index and optical absorption", "method": {"name": "r²SCAN+U by independent particles, moved to HSE06's gap, without excitons, local fields, phonons or spin–orbit coupling", "program": "dft"}, "notes": ["Coordinates of k are in the reciprocal axes of the conventional cell.", "The remaining notes are on the crystal's structure and ground state.", "In our tests on UO₂, CeO₂ and CeF₃, the gap in r²SCAN+U was about 1 to 3 eV too narrow (against the measured gaps in Chen and Kaltsoyannis, J. Phys. Chem. C 126, 11426, 2022; Lukens et al., Chemical Science, 2023; and Itoh et al., Journal of Luminescence, 2009).", "r²SCAN+U can choose the wrong magnetic order, or give one to a crystal that really has none."], "caution": "Some of these results are doubtful; see the notes after them.", "structure": {"cell": {"a": 7.808, "b": 13.443, "c": 6.937, "beta": 90.26}, "sites": [["K", "2a", 0, 0, 0], ["Ce", "4h", 0, 0.3365, 0.5], ["Br", "4i", 0.3582, 0, 0.7443], ["Br", "8j", 0.1786, 0.1804, 0.2603]], "relaxed_in": "r²SCAN+U (U = 1 eV on Ce)", "starting_structure": "a calculated one from the Alexandria database"}, "values": {"refractive_index_at_589_nm": null, "onset_of_direct_absorption_at_1_per_μm_eV": null}, "ground_state": {"method": "r²SCAN+U", "program": "dft", "energy_above_hull_meV_per_atom": 32, "magnetic_order": "ferromagnetic", "kind_of_order_is_decided_in_this_method": false}, "notes_on_the_results": {"notes": ["The unshifted direct gap is under 0.15 eV. The dipoles grow as one over that gap, and a shift doesn't shrink them, so the absorption near the edge can be far too high. So none of the figures in these notes is given as a value.", "Optical spectrum by independent particles, in the DFT code with r²SCAN+U, without excitons, local fields, phonons or spin–orbit coupling. Every transition is moved up by 0.60 eV, which makes the least direct gap 0.75 eV, as in HSE06. The band gap in HSE06 is 0.65 eV, and without phonons nothing is absorbed between the two.", "The transition across r²SCAN+U's least direct gap, at the zone-boundary point k = (0, 1, 0.5), is weak: its Kane energy 2|p|²/m is 0.03 eV, as a mean over polarisations. No transition at that point up to 3.0 eV higher has a mean Kane energy of 1 eV. But absorption is strong just above that gap, from transitions at other k-points, so this one doesn't describe the edge, which is given no Kane energy.", "Averaged over polarisations, absorption reaches 1 per μm (10⁴ cm⁻¹) at 0.75 eV, which is 0.10 eV above the band gap of 0.65 eV, and 10 per μm at 0.75 eV. At 589 nm (2.10 eV) it is 3.5 per μm.", "Some polarisation reaches 1 per μm at 0.75 eV, and each has done so by 1.64 eV. But they don't all reach it at once until 2.27 eV, so no spread is given.", "Up to 8 eV, the mean ε₂, smoothed by 0.1 eV, has peaks of 0.62 at 2.4 eV and 3.7 at 6.6 eV.", "With the ions held, the mean permittivity is 5.34 in the static limit, for a long-wave index of 2.31 and a birefringence of 1.304. At 589 nm the mean refractive index is 1.73 (1.66 along b, 1.77 at 43° from a and 1.81 at 43° from c), with a birefringence of 0.147. That photon's energy lies above the direct gap, so the index there is the real part of a complex one, and can change fast with the wavelength. The mean index doesn't rise from 656 nm to 486, where it is 1.72 and 1.60, so it has no Abbe number.", "Sunlight (AM1.5G) offers 61.1 mA/cm² above the band gap of 0.65 eV, of which a film 500 nm thick on a mirror, with no reflection at its front, absorbs 43.0 by direct transitions. With only the radiative loss of a perfect absorber with that gap, the film's efficiency would be 14.6%.", "The shift exceeds the gap that it corrects, so the strength of the absorption near the edge is uncertain. In a magnet one shift for all transitions is crude, and those within an ion's own shell, which colour many such crystals, are missing. r²SCAN+U misplaces the f levels of Ce, so the transitions from or to them are unreliable.", "The remaining notes are on the crystal's structure and ground state.", "The crystal's structure is within 0.1 Å of space group P-31m.", "The crystal's relaxation began in space group C2/c with 18 atoms in the primitive cell, and ended within 0.03 Å of the higher symmetry of space group C2/m.", "The magnetic order is undecided, since the lowest states are too close to rank with confidence."], "on_the_method": {"known_error": "Our tests don't cover a spectrum that fails its checks."}}, "run_times": {"this_property": ["HSE06 single point with band energies, with its SCF unconverged, 2 runs (9 atoms, 3×3×3 k-mesh, spin-polarised): 65 s (bands at 7 k-points) and 71 s (bands at 8 k-points) on 16 vCPUs (Intel Xeon).", "HSE06 single point with band energies, 3 runs (9 atoms, 3×3×3 k-mesh, spin-polarised): from 8.4 min (bands at 7 k-points) to 18 min (bands at 8 k-points) on 16 vCPUs, summing to 41 min.", "PBEsol+U single point, 2 runs (9 atoms, 8 k-points, spin-polarised): 5 to 11 s each on 4 vCPUs (AMD EPYC).", "PBEsol+U search for the lowest filling of the orbitals (9 atoms, 8 k-points, spin-polarised, light settings): 9 s on 4 vCPUs (AMD EPYC).", "r²SCAN+U single point with independent-particle optics, 2 runs (9 atoms, 120 k-points, spin-polarised): 37 s (1 k-point for the optics, 38 empty bands) and 4.1 min (85 empty bands, k·p interpolation between the k-points) on 16 vCPUs (AMD EPYC).", "Together these used 13 vCPU-hours."]}}